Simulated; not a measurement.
{"formula": "La8RhAg2", "space_group": "C2/m", "property": "plasma frequency and Fermi velocity", "method": {"name": "r²SCAN", "program": "The DFT code and BoltzTraP2 26.3.1", "known_error": "In our tests on 28 metals, its plasma frequencies missed the measured ones by 13% in the median and were mostly too high, most of all in the magnets Fe and FeSn, at 1.7 and 2.6 times the measured."}, "notes": ["BoltzTraP2 interpolated the bands from 3597 irreducible k-points. The sums over the Fermi surface are at 300 K, without spin–orbit coupling. The plasma frequency is Drude's, unscreened. All electrons are taken to have one mean free path λ, which isn't calculated. Correlations that make electrons heavier are left out."], "values": {"plasma_frequency_eV": 2.43, "rms_fermi_velocity_1e5_m_per_s": 2.54, "resistivity_times_mean_free_path_1e-16_ohm_m2": 22.9, "lowest_plasma_frequency_eV": 2.1, "highest_plasma_frequency_eV": 2.59, "resistivity_times_mean_free_path_along_best_axis_1e-16_ohm_m2": 20.4, "resistivity_times_mean_free_path_along_worst_axis_1e-16_ohm_m2": 29.8}, "structure": {"cell": {"a": 18.448, "b": 5.076, "c": 7.426, "beta": 93.56}, "sites": [["La", "4i", 0.0904, 0, 0.4641], ["La", "4i", 0.1477, 0, 0.9899], ["La", "4i", 0.2893, 0, 0.6673], ["La", "4i", 0.4861, 0, 0.2265], ["Rh", "2a", 0, 0, 0], ["Ag", "4i", 0.3121, 0, 0.255]], "relaxed_in": "r²SCAN", "starting_structure": "a calculated one from the Alexandria database"}, "ground_state": {"method": "r²SCAN", "program": "dft", "energy_above_hull_meV_per_atom": 36, "magnetic_order": "none"}, "notes_on_the_results": {"notes": ["The plasma frequency is 2.59 eV along b, 2.57 at 28° from c and 2.10 at 9° from [101], with a root mean square of 2.43. On their own k-mesh, these sums have 1.10 states per eV and atom at the Fermi level.", "The resistivity times λ is 20.4 × 10⁻¹⁶ Ω m² at 28° from c, 20.8 along b and 29.8 at 9° from [101], with a harmonic mean of 22.9."]}, "run_times": {"this_property": ["r²SCAN single point with band energies, 11 runs (11 atoms, 162 k-points): from 19 s (bands at 65 k-points) to 1.7 min (bands at 1,278 k-points) on 16 vCPUs (AMD EPYC), summing to 9.3 min.", "BoltzTraP2, band interpolation and Boltzmann transport, 4 runs (11 atoms, 10 bands): from 3 s (65 irreducible k-points) to 8 s (1,278 irreducible k-points) on 4 vCPUs (Intel Xeon), summing to 17 s.", "BoltzTraP2, band interpolation and Boltzmann transport (11 atoms, 10 bands, 3,597 irreducible k-points): 29 s on 32 vCPUs (AMD EPYC).", "Together these used 2.8 vCPU-hours."]}}